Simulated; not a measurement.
{"formula": "La2Pd4Sn3Sb", "space_group": "P-4m2", "property": "plasma frequency and Fermi velocity", "method": {"name": "r²SCAN", "program": "The DFT code and BoltzTraP2 26.3.1", "known_error": "In our tests on 28 metals, its plasma frequencies missed the measured ones by 13% in the median and were mostly too high, most of all in the magnets Fe and FeSn, at 1.7 and 2.6 times the measured."}, "notes": ["BoltzTraP2 interpolated the bands from 594 irreducible k-points. The sums over the Fermi surface are at 300 K, without spin–orbit coupling. The plasma frequency is Drude's, unscreened. All electrons are taken to have one mean free path λ, which isn't calculated. Correlations that make electrons heavier are left out."], "values": {"plasma_frequency_eV": 4.29, "rms_fermi_velocity_1e5_m_per_s": 5.43, "resistivity_times_mean_free_path_1e-16_ohm_m2": 15.1, "lowest_plasma_frequency_eV": 3.13, "highest_plasma_frequency_eV": 4.77, "resistivity_times_mean_free_path_along_best_axis_1e-16_ohm_m2": 12.4, "resistivity_times_mean_free_path_along_worst_axis_1e-16_ohm_m2": 26.5}, "structure": {"cell": {"a": 4.665, "c": 10.514}, "sites": [["La", "2g", 0, 0.5, 0.2441], ["Pd", "1a", 0, 0, 0], ["Pd", "1b", 0.5, 0.5, 0], ["Pd", "2g", 0, 0.5, 0.6265], ["Sn", "1c", 0.5, 0.5, 0.5], ["Sn", "2g", 0, 0.5, 0.876], ["Sb", "1d", 0, 0, 0.5]], "relaxed_in": "r²SCAN", "starting_structure": "a calculated one from the Alexandria database"}, "ground_state": {"method": "r²SCAN", "program": "dft", "energy_above_hull_meV_per_atom": 46, "magnetic_order": "none"}, "notes_on_the_results": {"notes": ["The plasma frequency is 4.77 eV in the ab plane and 3.13 along c, with a root mean square of 4.29. On their own k-mesh, these sums have 0.55 states per eV and atom at the Fermi level.", "The resistivity times λ is 12.4 × 10⁻¹⁶ Ω m² in the ab plane and 26.5 along c, with a harmonic mean of 15.1."]}, "run_times": {"this_property": ["r²SCAN single point with band energies (10 atoms, 196 k-points, bands at 40 k-points): 29 s on 4 vCPUs (AMD EPYC).", "r²SCAN single point with band energies, 6 runs (10 atoms, 196 k-points): from 13 s (bands at 105 k-points) to 43 s (bands at 320 k-points) on 16 vCPUs (AMD EPYC), summing to 3.1 min.", "BoltzTraP2, band interpolation and Boltzmann transport, 4 runs (10 atoms, 6 bands): from 4 s (40 irreducible k-points) to 7 s (594 irreducible k-points) on 4 vCPUs, summing to 20 s.", "Together these used 53 vCPU-minutes."]}}